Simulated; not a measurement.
{"formula": "Mg2CrSbO6", "space_group": "P2_1/m", "property": "Bader charges", "method": {"name": "r²SCAN+U (U = 1 eV on Cr), with Bader's analysis of the density", "program": "our DFT code", "known_error": "In our tests on over 100 crystals, our DFT code's and VASP's mean charges of an element differed by 0.01 e in the median, and by about 0.3 e at most, in perchlorates, where our DFT code's match a calculation with all the electrons."}, "notes": ["A Bader charge is not an oxidation state: in a salt it's usually smaller, and in an alloy it also counts how the atoms share the space.", "Our own script averages the atoms' charges, and gives any maximum of the density on a bond between two like atoms of a non-metal or metalloid to those atoms.", "The values leave out spin–orbit coupling.", "The remaining notes are on the crystal's structure and ground state.", "In our tests on oxides, the gap in r²SCAN with a U missed measured ones by 0.5 eV on average, and was about as often too wide as too narrow.", "r²SCAN+U can choose the wrong magnetic order, or give one to a crystal that really has none."], "caution": "The crystal's structure or ground state is in some doubt; see the notes after the results.", "structure": {"cell": {"a": 5.098, "b": 7.53, "c": 5.301, "beta": 90.35}, "sites": [["Mg", "2e", 0.0186, 0.25, 0.5722], ["Mg", "2e", 0.5006, 0.25, 0.0398], ["Cr", "2a", 0, 0, 0], ["Sb", "2d", 0.5, 0, 0.5], ["O", "2e", 0.6373, 0.25, 0.4308], ["O", "2e", 0.8746, 0.25, 0.9313], ["O", "4f", 0.1829, 0.0696, 0.3184], ["O", "4f", 0.3226, 0.0695, 0.8105]], "relaxed_in": "r²SCAN+U (U = 1 eV on Cr)", "starting_structure": "a calculated one from the Alexandria database"}, "values": {"mean_charges_e": {"Mg": 1.77, "Cr": 1.9, "Sb": 3.06, "O": -1.42}, "mean_basin_volumes_Å3": {"Mg": 4.9, "Cr": 7.7, "Sb": 8.7, "O": 12.6}}, "ground_state": {"method": "r²SCAN+U", "program": "our DFT code", "energy_above_hull_meV_per_atom": 92, "magnetic_order": "ferromagnetic", "kind_of_order_is_decided_in_this_method": false}, "notes_on_the_results": {"notes": ["The remaining notes are on the crystal's structure and ground state.", "The magnetic order is undecided, since the lowest states are too close to rank with confidence."]}, "run_times": {"this_property": ["Our DFT code, r²SCAN+U single point with Bader charges (20 atoms, 256 k-points, spin-polarised): 35 s on 16 vCPUs (AMD EPYC)."]}}